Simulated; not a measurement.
{"formula": "SrRhIrSn2", "space_group": "P4/nmm", "property": "plasma frequency and Fermi velocity", "method": {"name": "r²SCAN", "program": "The DFT code and BoltzTraP2 26.3.1", "known_error": "In our tests on 28 metals, its plasma frequencies missed the measured ones by 13% in the median and were mostly too high, most of all in the magnets Fe and FeSn, at 1.7 and 2.6 times the measured."}, "notes": ["BoltzTraP2 interpolated the bands from 234 irreducible k-points. The sums over the Fermi surface are at 300 K, without spin–orbit coupling. The plasma frequency is Drude's, unscreened. All electrons are taken to have one mean free path λ, which isn't calculated. Correlations that make electrons heavier are left out."], "structure": {"origin_choice": 2, "cell": {"a": 4.502, "c": 10.92}, "sites": [["Sr", "2c", 0.25, 0.25, 0.2428], ["Rh", "2c", 0.25, 0.25, 0.6291], ["Ir", "2a", 0.75, 0.25, 0], ["Sn", "2b", 0.75, 0.25, 0.5], ["Sn", "2c", 0.25, 0.25, 0.8719]], "relaxed_in": "r²SCAN", "starting_structure": "a calculated one from the Open Quantum Materials Database"}, "values": {"plasma_frequency_eV": 3.73, "rms_fermi_velocity_1e5_m_per_s": 5.04, "resistivity_times_mean_free_path_1e-16_ohm_m2": 18.7, "lowest_plasma_frequency_eV": 2.25, "highest_plasma_frequency_eV": 4.29, "resistivity_times_mean_free_path_along_best_axis_1e-16_ohm_m2": 14.2, "resistivity_times_mean_free_path_along_worst_axis_1e-16_ohm_m2": 51.1}, "ground_state": {"method": "r²SCAN", "program": "dft", "energy_above_hull_meV_per_atom": 30, "magnetic_order": "none"}, "notes_on_the_results": {"notes": ["The plasma frequency is 4.29 eV in the ab plane and 2.25 along c, with a root mean square of 3.73. On their own k-mesh, these sums have 0.46 states per eV and atom at the Fermi level.", "The resistivity times λ is 14.2 × 10⁻¹⁶ Ω m² in the ab plane and 51.1 along c, with a harmonic mean of 18.7.", "The remaining notes are on the crystal's structure and ground state.", "The crystal lies 30 meV per atom above another structure of this formula, one from OQMD in space group P4/nmm too but with its atoms arranged differently."]}, "run_times": {"this_property": ["r²SCAN single point with band energies (10 atoms, 196 k-points, bands at 42 k-points): 10 s on 4 vCPUs (AMD EPYC).", "r²SCAN single point with band energies, 4 runs (10 atoms, 196 k-points): from 12 s (bands at 105 k-points) to 28 s (bands at 320 k-points) on 16 vCPUs (Intel Xeon), summing to 70 s.", "BoltzTraP2, band interpolation and Boltzmann transport, 3 runs (10 atoms, 9 bands): from 6 s (42 irreducible k-points) to 7 s (234 irreducible k-points) on 4 vCPUs (AMD EPYC), summing to 19 s.", "Together these used 21 vCPU-minutes."]}}